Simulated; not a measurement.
{"formula": "Cu0.125Ag0.875AlS2", "space_group": "I-42d", "property": "random alloy", "of": {"alloy": "Cu1-xAgxAlS2", "x": 0.875}, "method": {"name": "r²SCAN on a special quasirandom cell of 128 atoms, at 0 K and without the entropy of mixing; the gap is HSE06's without spin–orbit coupling, self-consistent on one k-point, plus what a dense mesh adds in the end members, and with degenerate band edges averaged", "program": "The DFT code, and icet 4.0 for the arrangement", "known_error": "In our tests on 14 alloys of tetrahedral semiconductors, the gap (with spin–orbit coupling, where that was calculated) was on average 0.2 eV narrower than the measured one (mostly at low temperature); and six alloys' interaction parameters lay on average 0.03 eV from those fitted to phase diagrams, usually above."}, "notes": ["In our tests two codes' mixing energies differed by up to 1.3 meV per atom, which here would be 0.05 eV in the interaction parameter.", "The cell holds only 4 Cu atoms, so it is a rough stand-in for a random alloy.", "The distances are means over each shared site's 4 nearest atoms.", "The formation energy is relative to fcc Ag, fcc Cu, fcc Al and orthorhombic S₈.", "Our list of phases has no other structure of this formula, so none was compared."], "caution": "Some of these results are doubtful; see the notes after them.", "values": {"band_gap_eV": 2.99, "band_gap_with_spin_orbit_eV": 2.98, "gap_type": null, "bowing_at_this_x_eV": null, "end_members_gaps_in_this_structure_eV": {"CuAlS2": 3.16, "AgAlS2": 3.16}, "mixing_energy_meV_per_atom": 5.9, "interaction_parameter_eV_per_shared_site": 0.214, "formation_energy_eV_per_atom": -0.914, "density_g_per_cm3": 3.85, "volume_Å3_per_atom": 20.85, "volume_above_vegards_law_percent": -0.1, "mean_nearest_neighbour_distances_Å": {"Cu–S": 2.36, "Ag–S": 2.56}}, "structure": {"cell": {"a": 5.663, "c": 10.4}, "sites": [[{"Cu": 0.125, "Ag": 0.875}, "4a", 0, 0, 0], ["Al", "4b", 0, 0, 0.5], ["S", "8d", 0.2906, 0.25, 0.125]], "relaxed_in": "r²SCAN", "starting_structure": "one between the relaxed CuAlS2 and AgAlS2, both begun in the structure of CuAlS2, which is a measured one from the Crystallography Open Database"}, "ground_state": {"method": "r²SCAN", "program": "dft", "energy_above_hull_meV_per_atom": 6}, "notes_on_the_results": {"notes": ["The valence top has only 44% of its weight at Γ, unlike an end member's, so the gap counts as neither direct nor indirect. It may be narrower in a larger cell.", "The bowing has no value, since a band edge is unlike the end members'. Taken as they stand, the gaps would give 1.63 eV.", "The structure is the supercell's average, in CuAlS2's symmetry, and the atoms lie up to 0.21 Å from its sites. A learned potential took the relaxation's first steps, and DFT finished it."]}, "run_times": {"this_property": ["r²SCAN single point, 7 runs (8 atoms): from 7 s (75 k-points, spin-polarised) to 10 s (245 k-points) on 4 vCPUs (AMD EPYC), summing to 57 s.", "r²SCAN relaxation, 3 runs (8 atoms): from 7 s (36 k-points, 5 steps) to 10 s (75 k-points, 4 steps) on 4 vCPUs (AMD EPYC), summing to 26 s.", "r²SCAN relaxation (128 atoms, 2×2×2 k-mesh, 3 steps): 96 s on 16 vCPUs (AMD EPYC).", "r²SCAN single point with band energies, 6 runs (8 atoms): from 6 s (75 k-points, bands at 11 k-points) to 11 s (75 k-points, bands at 61 k-points) on 4 vCPUs (AMD EPYC), summing to 45 s.", "r²SCAN single point with band energies (128 atoms, 1 k-point, bands at 9 k-points): 93 s on 16 vCPUs (AMD EPYC).", "The learned potential PET-MAD, first guess at the structure, which DFT may not use (8 atoms): 14 s on 4 vCPUs (AMD EPYC).", "The learned potential PET-MAD, relaxations of the shaken end members, with the choice of their supercell (128 atoms): 51 s on 4 vCPUs (Intel Xeon).", "HSE06 single point with band energies, 4 runs (8 atoms, bands at 4 k-points): from 13 s (75 k-points) to 21 s (16 k-points) on 16 vCPUs (AMD EPYC), summing to 68 s.", "icet and the learned potential PET-MAD, search for a special quasirandom structure, and its relaxation to start DFT from (128 atoms): 68 s on 4 vCPUs (Intel Xeon).", "r²SCAN+SOC single point with band energies, 2 runs (8 atoms, 16 k-points, bands at 4 k-points): 11 to 13 s each on 4 vCPUs (AMD EPYC).", "HSE06 single point with unfolded bands (128 atoms, 1 k-point, bands at 3 k-points): 26 min on 32 vCPUs (AMD EPYC).", "Together these used 15 vCPU-hours.", "Its runs, timed or not, include those on its pure end members."]}}